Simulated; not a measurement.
{"material": "amorphous Mg₁O₀.₆₁N₀.₂₆ on Si", "family": "amorphous insulators on silicon, germanium and other cubic channels", "design": {"channel": "Si", "host": "Mg", "guest": null, "share": 0.5, "nitrogen": 0.3}, "what": "one periodic stack of amorphous Mg₁O₀.₆₁N₀.₂₆ and Si(001), with two interfaces", "formula": "Mg83N26O60Si88", "method": "A stack is periodic, with two abrupt interfaces on Si(001), and has no native oxide, interlayer, hydrogen or fixed charge. The insulator has just enough extra anions to take the electrons of the faces' cut bonds. The insulator was melted and quenched between the faces by the learned potential PET-MAD, with every mass set to 25 u, under restraints that keep the channel whole, its back bonds free of anions, the anions apart and the film unpolarised. Then r²SCAN relaxed it for up to about eight steps at one k-point, with the channel's inner planes held, and lined up the two sides by the potentials at their atoms. The insulator's edges are medians over 6 cells of the glass alone, which PET-MAD quenched and r²SCAN relaxed. They are from PBE0 with 1/ε∞ of exact exchange, in one snapshot of PET-MAD's zero-point and 300 K vibrations. The channel's edges are HSE06's at r²SCAN's lattice, with the valence edge raised as spin–orbit coupling raises r²SCAN's. The code is our DFT code, but for the channel's lattice and spin–orbit shift and the glass's ε∞, which are VASP's.", "check_against_measurements": {"summary": "This method failed its check, against internal photoemission from one group on 12 channels and photoemission from seven groups on silicon. Between channels, a change in the insulator's conduction edge over the channel's valence edge was 0.68 eV off (root mean square), where 0.5 was allowed and predicting no change gives 0.70. A change of insulator was 0.69 eV off for electrons, against 0.64, and 0.87 for holes, against 0.92. Without silica, both were about twice as far off as predicting no change. Against internal photoemission, the conduction edges of insulators other than silica lay 0.5 eV too low on silicon, on average, and 0.5 eV too high on germanium. Barriers for holes were 0.7 eV too high on average, and Al₂O₃'s and HfO₂'s on silicon 0.9 to 2.3 eV too high. Nine of the alloy channels weren't compared, SiGe among them. The channel's gap, which the barrier for electrons subtracts, is unchecked, as are the density, the permittivity and the bonds.", "properties": {}}, "caveats": ["The potential feels no long-range field, and it sets where the ions near the interface end up, and so the interface's dipole. Melting eight pairs again in r²SCAN moved their mean barriers by up to 0.7 eV, and the standard errors leave that out.", "A stack has a gap if r²SCAN gives it over 0.3 eV at its one k-point. The others are averaged in, and the mean is unsound if they are the majority.", "By our own rule, a cell is partly crystallised if its cations' strongest Bragg peak is over half a perfect crystal's. Glassy ones have 0.15 to 0.4 of it, and some lie between.", "The hybrid's gaps of these glasses can miss those of real films by about 2 eV either way. Silica's is 9.9 eV against a measured 8.9 (Afanas'ev and Stesmans, 2000)."], "against_photoemission": "This very pair wasn't compared. In the check's MgO on Si, the insulator's conduction edge over the channel's valence edge is 0.80 eV below one group's measured value, and the barrier for holes is 0.31 eV above what follows from that group's gap of the insulator. Nitrogen moves the valence edge, and this design may miss by another amount.", "this_stack": {"electron_barrier_ev": 0.248, "hole_barrier_ev": 1.889, "r2scan_gap_at_one_k_point_ev": 1.091}, "mean_of_all_stacks": {"electron_barrier_ev": null, "hole_barrier_ev": null, "percent_with_a_gap": 40.0}, "partly_crystallised": false, "strongest_bragg_peak_of_the_cations": 0.195, "mean_atom_of_the_channel_faces": {"bonds_to_insulator_anions": 2.0, "bonds_to_insulator_cations": 0.188, "bonds_along_the_face": 0.0, "share_with_under_four_bonds": 0.0}, "largest_force_left_ev_angstrom": 0.08, "quench_ps": 14.1, "structure_from_learned_potential": {"lattice_angstrom": [[10.88, 0.0, 0.0], [0.0, 10.88, 0.0], [0.0, 0.0, 32.572]], "sites_fractional": [["Si", 0.9771, 0.9835, 0.4207], ["Si", 0.2695, 0.2701, 0.4177], ["Si", 0.9731, 0.4889, 0.4261], ["Si", 0.2747, 0.761, 0.415], ["Si", 0.4866, 0.9741, 0.4142], ["Si", 0.7709, 0.2799, 0.4255], ["Si", 0.4814, 0.4738, 0.4083], ["Si", 0.776, 0.768, 0.4142], ["Si", 0.1171, 0.3787, 0.3811], ["Si", 0.3749, 0.1239, 0.3762], ["Si", 0.1239, 0.8757, 0.3793], ["Si", 0.373, 0.6216, 0.3719], ["Si", 0.6333, 0.3662, 0.374], ["Si", 0.8773, 0.1359, 0.3802], ["Si", 0.6327, 0.875, 0.3741], ["Si", 0.8833, 0.6227, 0.3759], ["Si", 0.0023, 0.2518, 0.336], ["Si", 0.2474, 0.9992, 0.3352], ["Si", 0.0038, 0.7514, 0.3347], ["Si", 0.2418, 0.4959, 0.3344], ["Si", 0.5013, 0.2465, 0.3337], ["Si", 0.7546, 0.0089, 0.3352], ["Si", 0.5028, 0.7504, 0.3332], ["Si", 0.7525, 0.5015, 0.3342], ["Si", 0.125, 0.125, 0.2923], ["Si", 0.375, 0.375, 0.2923], ["Si", 0.125, 0.625, 0.2923], ["Si", 0.375, 0.875, 0.2923], ["Si", 0.625, 0.125, 0.2923], ["Si", 0.875, 0.375, 0.2923], ["Si", 0.625, 0.625, 0.2923], ["Si", 0.875, 0.875, 0.2923], ["Si", 0.0, 0.0, 0.2505], ["Si", 0.25, 0.25, 0.2505], ["Si", 0.0, 0.5, 0.2505], ["Si", 0.25, 0.75, 0.2505], ["Si", 0.5, 0.0, 0.2505], ["Si", 0.75, 0.25, 0.2505], ["Si", 0.5, 0.5, 0.2505], ["Si", 0.75, 0.75, 0.2505], ["Si", 0.125, 0.375, 0.2088], ["Si", 0.375, 0.125, 0.2088], ["Si", 0.125, 0.875, 0.2088], ["Si", 0.375, 0.625, 0.2088], ["Si", 0.625, 0.375, 0.2088], ["Si", 0.875, 0.125, 0.2088], ["Si", 0.625, 0.875, 0.2088], ["Si", 0.875, 0.625, 0.2088], ["Si", 0.0, 0.25, 0.167], ["Si", 0.25, 0.0, 0.167], ["Si", 0.0, 0.75, 0.167], ["Si", 0.25, 0.5, 0.167], ["Si", 0.5, 0.25, 0.167], ["Si", 0.75, 0.0, 0.167], ["Si", 0.5, 0.75, 0.167], ["Si", 0.75, 0.5, 0.167], ["Si", 0.125, 0.125, 0.1253], ["Si", 0.375, 0.375, 0.1253], ["Si", 0.125, 0.625, 0.1253], ["Si", 0.375, 0.875, 0.1253], ["Si", 0.625, 0.125, 0.1253], ["Si", 0.875, 0.375, 0.1253], ["Si", 0.625, 0.625, 0.1253], ["Si", 0.875, 0.875, 0.1253], ["Si", 0.9957, 0.004, 0.0807], ["Si", 0.2496, 0.2535, 0.0852], ["Si", 0.9997, 0.5025, 0.0809], ["Si", 0.2487, 0.7531, 0.082], ["Si", 0.4992, 0.001, 0.0809], ["Si", 0.7497, 0.2509, 0.082], ["Si", 0.4991, 0.5033, 0.0854], ["Si", 0.7522, 0.7487, 0.0822], ["Si", 0.1426, 0.3853, 0.0416], ["Si", 0.362, 0.1287, 0.0412], ["Si", 0.1167, 0.8712, 0.0388], ["Si", 0.393, 0.6379, 0.0429], ["Si", 0.6196, 0.3807, 0.0434], ["Si", 0.8794, 0.1418, 0.0357], ["Si", 0.636, 0.8803, 0.0392], ["Si", 0.8693, 0.6217, 0.0373], ["Si", 0.0481, 0.2466, 0.9959], ["Si", 0.2148, 0.0232, 0.9988], ["Si", 0.9696, 0.7694, 0.9933], ["Si", 0.2897, 0.505, 0.9998], ["Si", 0.4692, 0.2797, 0.0031], ["Si", 0.7728, 0.9883, 0.9935], ["Si", 0.5441, 0.7269, 0.9966], ["Si", 0.7262, 0.5055, 0.9955], ["N", 0.0432, 0.9951, 0.6865], ["Mg", 0.1352, 0.2893, 0.9022], ["Mg", 0.6115, 0.0869, 0.5037], ["Mg", 0.3763, 0.9272, 0.6288], ["O", 0.4792, 0.7979, 0.9555], ["Mg", 0.869, 0.0128, 0.5654], ["Mg", 0.7121, 0.543, 0.9145], ["O", 0.486, 0.9306, 0.5803], ["O", 0.1202, 0.6347, 0.5469], ["Mg", 0.1634, 0.5842, 0.7443], ["O", 0.2389, 0.2225, 0.4639], ["O", 0.7265, 0.7079, 0.4565], ["Mg", 0.9024, 0.3683, 0.9135], ["Mg", 0.7532, 0.3993, 0.6687], ["O", 0.5057, 0.0, 0.4636], ["O", 0.0354, 0.5571, 0.4663], ["O", 0.802, 0.9419, 0.6165], ["Mg", 0.9615, 0.057, 0.9337], ["Mg", 0.0594, 0.4125, 0.6689], ["Mg", 0.0089, 0.5642, 0.6054], ["O", 0.7873, 0.2205, 0.6699], ["N", 0.7336, 0.7169, 0.8879], ["O", 0.512, 0.062, 0.7742], ["Mg", 0.2039, 0.1041, 0.675], ["N", 0.7082, 0.0397, 0.9471], ["Mg", 0.6197, 0.3864, 0.7531], ["Mg", 0.2651, 0.9982, 0.9042], ["Mg", 0.8515, 0.8933, 0.8326], ["Mg", 0.4449, 0.9055, 0.7068], ["Mg", 0.6235, 0.9924, 0.6112], ["O", 0.0609, 0.4544, 0.8909], ["N", 0.3164, 0.1117, 0.6233], ["O", 0.0628, 0.4472, 0.7266], ["Mg", 0.4474, 0.4513, 0.7055], ["O", 0.3844, 0.3679, 0.4258], ["O", 0.3287, 0.9843, 0.8362], ["Mg", 0.3521, 0.4081, 0.8183], ["N", 0.6468, 0.4476, 0.5227], ["Mg", 0.9598, 0.6011, 0.5222], ["O", 0.5186, 0.7384, 0.5173], ["Mg", 0.6709, 0.6819, 0.7447], ["N", 0.7691, 0.7582, 0.7919], ["Mg", 0.6549, 0.1473, 0.7129], ["N", 0.9974, 0.7408, 0.6234], ["Mg", 0.2522, 0.3212, 0.6162], ["N", 0.278, 0.0216, 0.7301], ["Mg", 0.7924, 0.8591, 0.9206], ["N", 0.681, 0.9867, 0.8369], ["Mg", 0.1368, 0.3435, 0.7728], ["Mg", 0.5478, 0.3289, 0.5685], ["O", 0.1607, 0.1257, 0.8793], ["Mg", 0.0115, 0.0702, 0.8524], ["Mg", 0.2768, 0.548, 0.5758], ["O", 0.0183, 0.6992, 0.9507], ["O", 0.3789, 0.3867, 0.9814], ["Mg", 0.0987, 0.0553, 0.7499], ["O", 0.8722, 0.877, 0.4278], ["Mg", 0.0426, 0.7753, 0.8944], ["O", 0.4098, 0.4245, 0.6022], ["O", 0.0397, 0.3419, 0.9563], ["O", 0.3009, 0.9541, 0.9641], ["O", 0.2642, 0.7236, 0.4631], ["N", 0.4609, 0.2127, 0.52], ["Mg", 0.2849, 0.6523, 0.6557], ["O", 0.8986, 0.5167, 0.6591], ["O", 0.7477, 0.9711, 0.5194], ["O", 0.5149, 0.797, 0.7525], ["O", 0.6071, 0.2486, 0.8614], ["Mg", 0.7362, 0.9257, 0.6802], ["Mg", 0.7197, 0.6404, 0.6648], ["N", 0.8496, 0.4077, 0.4456], ["Mg", 0.551, 0.5117, 0.6259], ["Mg", 0.4995, 0.7537, 0.5782], ["Mg", 0.1477, 0.1172, 0.595], ["O", 0.5838, 0.167, 0.5986], ["N", 0.988, 0.9701, 0.7943], ["Mg", 0.5002, 0.9717, 0.8573], ["Mg", 0.6401, 0.9289, 0.7741], ["N", 0.7739, 0.4129, 0.9562], ["Mg", 0.6442, 0.7819, 0.8387], ["O", 0.9188, 0.4628, 0.5602], ["Mg", 0.2908, 0.1598, 0.841], ["Mg", 0.3968, 0.657, 0.767], ["N", 0.6457, 0.6679, 0.6088], ["Mg", 0.3547, 0.9394, 0.7801], ["Mg", 0.8062, 0.3402, 0.519], ["O", 0.9914, 0.3871, 0.8064], ["O", 0.3337, 0.3296, 0.8793], ["O", 0.5305, 0.2207, 0.9614], ["Mg", 0.3766, 0.4698, 0.9195], ["Mg", 0.4923, 0.5619, 0.5089], ["Mg", 0.4786, 0.2331, 0.9026], ["O", 0.5304, 0.5203, 0.8952], ["Mg", 0.4801, 0.1669, 0.6543], ["Mg", 0.713, 0.2354, 0.9647], ["O", 0.2688, 0.7721, 0.7898], ["Mg", 0.1148, 0.9988, 0.5136], ["O", 0.7984, 0.7626, 0.6989], ["Mg", 0.2928, 0.3158, 0.5172], ["O", 0.7645, 0.0018, 0.7349], ["Mg", 0.3918, 0.8405, 0.4906], ["Mg", 0.0854, 0.5303, 0.9443], ["O", 0.22, 0.5098, 0.7969], ["Mg", 0.8507, 0.104, 0.4926], ["N", 0.8684, 0.1928, 0.5524], ["O", 0.8189, 0.6951, 0.5403], ["Mg", 0.3606, 0.1013, 0.4824], ["Mg", 0.8859, 0.8519, 0.7471], ["Mg", 0.867, 0.1111, 0.7696], ["Mg", 0.6277, 0.1587, 0.8091], ["Mg", 0.9608, 0.6797, 0.6834], ["Mg", 0.3897, 0.171, 0.7473], ["Mg", 0.8144, 0.7627, 0.5966], ["N", 0.2617, 0.5774, 0.9544], ["Mg", 0.9848, 0.9186, 0.6357], ["Mg", 0.1945, 0.5923, 0.4935], ["O", 0.1767, 0.2669, 0.5591], ["N", 0.8998, 0.1978, 0.8852], ["O", 0.3242, 0.5803, 0.7133], ["O", 0.4798, 0.7881, 0.86], ["Mg", 0.6995, 0.795, 0.5095], ["Mg", 0.9584, 0.1637, 0.681], ["Mg", 0.7538, 0.2285, 0.6079], ["N", 0.4998, 0.2734, 0.7083], ["O", 0.3253, 0.4946, 0.518], ["Mg", 0.7322, 0.1091, 0.884], ["Mg", 0.6054, 0.4321, 0.8482], ["Mg", 0.8498, 0.3173, 0.8347], ["O", 0.3839, 0.8648, 0.4214], ["O", 0.0587, 0.9662, 0.5714], ["N", 0.635, 0.6195, 0.9745], ["Mg", 0.5476, 0.7009, 0.9081], ["N", 0.6312, 0.5229, 0.7029], ["O", 0.5422, 0.5108, 0.4522], ["N", 0.0781, 0.2477, 0.6393], ["O", 0.783, 0.4659, 0.8613], ["N", 0.7524, 0.2681, 0.7757], ["O", 0.2881, 0.2561, 0.7908], ["O", 0.4379, 0.0617, 0.9034], ["O", 0.2155, 0.8211, 0.8976], ["O", 0.3228, 0.7142, 0.5967], ["O", 0.284, 0.9697, 0.5114], ["Mg", 0.7148, 0.534, 0.4685], ["N", 0.7121, 0.2114, 0.468], ["Mg", 0.5607, 0.3267, 0.482], ["O", 0.6837, 0.3982, 0.6111], ["O", 0.1741, 0.5048, 0.6285], ["Mg", 0.1398, 0.7794, 0.5823], ["Mg", 0.0042, 0.3048, 0.5764], ["Mg", 0.8364, 0.6339, 0.8407], ["O", 0.0044, 0.2063, 0.7416], ["Mg", 0.1726, 0.8685, 0.7055], ["O", 0.0599, 0.7381, 0.7335], ["Mg", 0.0787, 0.517, 0.8363], ["N", 0.1097, 0.1155, 0.9742], ["Mg", 0.5045, 0.9985, 0.9546], ["Mg", 0.9135, 0.3609, 0.7533], ["O", 0.5096, 0.4746, 0.7954], ["N", 0.8846, 0.891, 0.9753], ["Mg", 0.2882, 0.7676, 0.9505], ["Mg", 0.0864, 0.7954, 0.795], ["Mg", 0.3086, 0.8014, 0.8481], ["O", 0.0159, 0.6898, 0.84], ["O", 0.9411, 0.9285, 0.8877], ["Mg", 0.4233, 0.0992, 0.5703], ["N", 0.5647, 0.9969, 0.6705], ["O", 0.3148, 0.8221, 0.6728], ["Mg", 0.7389, 0.5357, 0.5698], ["O", 0.0036, 0.0326, 0.4679]]}, "structure_after_r2scan": {"lattice_angstrom": [[10.88, 0.0, 0.0], [0.0, 10.88, 0.0], [0.0, 0.0, 32.572]], "sites_fractional": [["Si", 0.9738, 0.9806, 0.4206], ["Si", 0.2663, 0.2665, 0.4183], ["Si", 0.9691, 0.4849, 0.4264], ["Si", 0.2707, 0.7602, 0.4157], ["Si", 0.4837, 0.9715, 0.4147], ["Si", 0.7655, 0.2764, 0.4261], ["Si", 0.4759, 0.4712, 0.4088], ["Si", 0.7736, 0.766, 0.4145], ["Si", 0.1145, 0.3759, 0.3818], ["Si", 0.3732, 0.122, 0.3767], ["Si", 0.1215, 0.8746, 0.3794], ["Si", 0.3693, 0.6204, 0.3727], ["Si", 0.6296, 0.3653, 0.3747], ["Si", 0.874, 0.1341, 0.3807], ["Si", 0.63, 0.8732, 0.3746], ["Si", 0.8815, 0.6206, 0.3765], ["Si", 0.0002, 0.2496, 0.3359], ["Si", 0.2465, 0.9976, 0.335], ["Si", 0.0016, 0.7495, 0.3346], ["Si", 0.2399, 0.4941, 0.3345], ["Si", 0.4996, 0.2455, 0.3337], ["Si", 0.7529, 0.0066, 0.3352], ["Si", 0.5005, 0.7487, 0.3334], ["Si", 0.7506, 0.4997, 0.3344], ["Si", 0.125, 0.125, 0.2923], ["Si", 0.375, 0.375, 0.2923], ["Si", 0.125, 0.625, 0.2923], ["Si", 0.375, 0.875, 0.2923], ["Si", 0.625, 0.125, 0.2923], ["Si", 0.875, 0.375, 0.2923], ["Si", 0.625, 0.625, 0.2923], ["Si", 0.875, 0.875, 0.2923], ["Si", 0.0, 0.0, 0.2505], ["Si", 0.25, 0.25, 0.2505], ["Si", 0.0, 0.5, 0.2505], ["Si", 0.25, 0.75, 0.2505], ["Si", 0.5, 0.0, 0.2505], ["Si", 0.75, 0.25, 0.2505], ["Si", 0.5, 0.5, 0.2505], ["Si", 0.75, 0.75, 0.2505], ["Si", 0.125, 0.375, 0.2088], ["Si", 0.375, 0.125, 0.2088], ["Si", 0.125, 0.875, 0.2088], ["Si", 0.375, 0.625, 0.2088], ["Si", 0.625, 0.375, 0.2088], ["Si", 0.875, 0.125, 0.2088], ["Si", 0.625, 0.875, 0.2088], ["Si", 0.875, 0.625, 0.2088], ["Si", 0.0, 0.25, 0.167], ["Si", 0.25, 0.0, 0.167], ["Si", 0.0, 0.75, 0.167], ["Si", 0.25, 0.5, 0.167], ["Si", 0.5, 0.25, 0.167], ["Si", 0.75, 0.0, 0.167], ["Si", 0.5, 0.75, 0.167], ["Si", 0.75, 0.5, 0.167], ["Si", 0.125, 0.125, 0.1253], ["Si", 0.375, 0.375, 0.1253], ["Si", 0.125, 0.625, 0.1253], ["Si", 0.375, 0.875, 0.1253], ["Si", 0.625, 0.125, 0.1253], ["Si", 0.875, 0.375, 0.1253], ["Si", 0.625, 0.625, 0.1253], ["Si", 0.875, 0.875, 0.1253], ["Si", 0.996, 0.0023, 0.0809], ["Si", 0.2508, 0.2517, 0.0853], ["Si", 0.9994, 0.5021, 0.0819], ["Si", 0.2493, 0.7517, 0.0826], ["Si", 0.4996, 0.9997, 0.0815], ["Si", 0.7502, 0.2491, 0.0826], ["Si", 0.5003, 0.501, 0.0858], ["Si", 0.7521, 0.7473, 0.0826], ["Si", 0.1386, 0.3825, 0.0428], ["Si", 0.3629, 0.1238, 0.0415], ["Si", 0.1168, 0.8678, 0.0394], ["Si", 0.3908, 0.6343, 0.0438], ["Si", 0.6193, 0.3755, 0.044], ["Si", 0.8771, 0.1377, 0.036], ["Si", 0.6321, 0.8765, 0.0398], ["Si", 0.868, 0.6181, 0.038], ["Si", 0.0447, 0.2411, 0.9981], ["Si", 0.2157, 0.0184, 0.9995], ["Si", 0.9682, 0.7665, 0.995], ["Si", 0.2861, 0.4989, 0.002], ["Si", 0.4691, 0.2743, 0.0038], ["Si", 0.7676, 0.9834, 0.9946], ["Si", 0.5405, 0.7212, 0.9977], ["Si", 0.7252, 0.4998, 0.9966], ["N", 0.0346, 0.988, 0.6875], ["Mg", 0.1392, 0.2847, 0.9052], ["Mg", 0.608, 0.0853, 0.5048], ["Mg", 0.3499, 0.9021, 0.6237], ["O", 0.4736, 0.7889, 0.9564], ["Mg", 0.8598, 0.0081, 0.5654], ["Mg", 0.7054, 0.5364, 0.9157], ["O", 0.4812, 0.9222, 0.5821], ["O", 0.1127, 0.6305, 0.547], ["Mg", 0.1564, 0.5754, 0.7462], ["O", 0.2343, 0.219, 0.4648], ["O", 0.7239, 0.7045, 0.4567], ["Mg", 0.8998, 0.3595, 0.9143], ["Mg", 0.7439, 0.3913, 0.6695], ["O", 0.5051, 0.0004, 0.464], ["O", 0.0298, 0.5502, 0.4675], ["O", 0.794, 0.9376, 0.6173], ["Mg", 0.9644, 0.0494, 0.9353], ["Mg", 0.0484, 0.4081, 0.67], ["Mg", 0.9991, 0.5604, 0.6061], ["O", 0.7823, 0.2152, 0.6709], ["N", 0.7286, 0.7101, 0.8894], ["O", 0.493, 0.048, 0.7839], ["Mg", 0.1969, 0.0941, 0.6757], ["N", 0.6984, 0.0296, 0.9486], ["Mg", 0.6083, 0.3751, 0.7541], ["Mg", 0.2601, 0.9837, 0.9032], ["Mg", 0.8472, 0.8834, 0.8342], ["Mg", 0.4358, 0.8964, 0.7052], ["Mg", 0.6127, 0.9862, 0.6147], ["O", 0.0568, 0.4471, 0.8927], ["N", 0.3068, 0.0945, 0.624], ["O", 0.0517, 0.4411, 0.7279], ["Mg", 0.4384, 0.438, 0.7055], ["O", 0.3811, 0.3645, 0.4279], ["O", 0.3071, 0.9688, 0.8374], ["Mg", 0.342, 0.3966, 0.8192], ["N", 0.6388, 0.4433, 0.5233], ["Mg", 0.952, 0.5948, 0.5222], ["O", 0.5136, 0.7344, 0.5174], ["Mg", 0.6631, 0.6737, 0.7448], ["N", 0.7608, 0.7478, 0.7929], ["Mg", 0.6531, 0.1405, 0.7116], ["N", 0.9869, 0.7366, 0.6244], ["Mg", 0.2415, 0.3226, 0.6169], ["N", 0.2707, 0.0103, 0.7308], ["Mg", 0.7903, 0.8485, 0.9232], ["N", 0.6783, 0.9786, 0.8376], ["Mg", 0.1261, 0.3334, 0.7736], ["Mg", 0.5383, 0.3245, 0.5699], ["O", 0.1512, 0.1173, 0.8825], ["Mg", 0.0023, 0.0636, 0.8544], ["Mg", 0.2679, 0.5485, 0.5759], ["O", 0.0133, 0.6942, 0.9524], ["O", 0.376, 0.3817, 0.984], ["Mg", 0.0913, 0.0467, 0.7509], ["O", 0.8691, 0.8746, 0.4295], ["Mg", 0.0376, 0.7645, 0.8953], ["O", 0.3997, 0.4249, 0.6048], ["O", 0.0349, 0.3344, 0.9581], ["O", 0.2963, 0.9478, 0.9637], ["O", 0.256, 0.7215, 0.4639], ["N", 0.4549, 0.2093, 0.5218], ["Mg", 0.2746, 0.6414, 0.6568], ["O", 0.888, 0.5122, 0.6604], ["O", 0.7424, 0.9663, 0.5196], ["O", 0.5063, 0.7888, 0.752], ["O", 0.5972, 0.2433, 0.8618], ["Mg", 0.7313, 0.9161, 0.6824], ["Mg", 0.7207, 0.6283, 0.6652], ["N", 0.8456, 0.4035, 0.4459], ["Mg", 0.5449, 0.5084, 0.6276], ["Mg", 0.4978, 0.747, 0.5779], ["Mg", 0.1405, 0.1138, 0.5958], ["O", 0.5732, 0.1609, 0.6011], ["N", 0.982, 0.9609, 0.7957], ["Mg", 0.4886, 0.969, 0.8523], ["Mg", 0.6303, 0.9204, 0.7749], ["N", 0.7716, 0.4077, 0.9569], ["Mg", 0.6402, 0.7785, 0.8406], ["O", 0.9117, 0.4597, 0.5616], ["Mg", 0.2779, 0.146, 0.8419], ["Mg", 0.3929, 0.6451, 0.7669], ["N", 0.6409, 0.6627, 0.6102], ["Mg", 0.3431, 0.9242, 0.7809], ["Mg", 0.796, 0.3335, 0.5183], ["O", 0.9811, 0.3763, 0.8082], ["O", 0.3235, 0.3225, 0.8818], ["O", 0.5271, 0.22, 0.9609], ["Mg", 0.3709, 0.4633, 0.9218], ["Mg", 0.4866, 0.5585, 0.5087], ["Mg", 0.4698, 0.2245, 0.9029], ["O", 0.5218, 0.5154, 0.8963], ["Mg", 0.4678, 0.1517, 0.6566], ["Mg", 0.7096, 0.2299, 0.9643], ["O", 0.2619, 0.7558, 0.7906], ["Mg", 0.1126, 0.9988, 0.5135], ["O", 0.7916, 0.7531, 0.7004], ["Mg", 0.2866, 0.3118, 0.518], ["O", 0.758, 0.993, 0.737], ["Mg", 0.3865, 0.8372, 0.4908], ["Mg", 0.0781, 0.523, 0.9467], ["O", 0.2092, 0.4964, 0.7984], ["Mg", 0.8458, 0.0976, 0.4918], ["N", 0.8587, 0.1888, 0.5539], ["O", 0.8129, 0.6916, 0.5409], ["Mg", 0.3586, 0.0988, 0.4826], ["Mg", 0.8772, 0.8413, 0.7493], ["Mg", 0.8595, 0.1017, 0.7712], ["Mg", 0.6215, 0.1509, 0.8107], ["Mg", 0.9549, 0.6749, 0.6843], ["Mg", 0.3815, 0.1572, 0.7503], ["Mg", 0.8056, 0.7592, 0.5968], ["N", 0.2554, 0.5698, 0.9568], ["Mg", 0.9746, 0.9145, 0.6363], ["Mg", 0.1886, 0.587, 0.4933], ["O", 0.1702, 0.2656, 0.5607], ["N", 0.8879, 0.188, 0.887], ["O", 0.3158, 0.5677, 0.7139], ["O", 0.4741, 0.7837, 0.8596], ["Mg", 0.6949, 0.7916, 0.5089], ["Mg", 0.9529, 0.1582, 0.6823], ["Mg", 0.7444, 0.2223, 0.6084], ["N", 0.4908, 0.2602, 0.7114], ["O", 0.3197, 0.4913, 0.5192], ["Mg", 0.7233, 0.0963, 0.8859], ["Mg", 0.5957, 0.4266, 0.8491], ["Mg", 0.8384, 0.3077, 0.8366], ["O", 0.3806, 0.8628, 0.4243], ["O", 0.0511, 0.9627, 0.571], ["N", 0.6326, 0.6139, 0.9768], ["Mg", 0.5411, 0.6961, 0.9083], ["N", 0.6221, 0.513, 0.7034], ["O", 0.5367, 0.51, 0.4526], ["N", 0.0725, 0.2434, 0.6408], ["O", 0.7729, 0.4587, 0.8618], ["N", 0.7433, 0.2587, 0.7767], ["O", 0.2761, 0.2442, 0.7926], ["O", 0.4326, 0.0526, 0.9016], ["O", 0.2111, 0.8053, 0.8991], ["O", 0.3126, 0.7174, 0.5971], ["O", 0.2824, 0.9687, 0.5131], ["Mg", 0.7096, 0.5298, 0.4675], ["N", 0.7078, 0.2099, 0.4697], ["Mg", 0.5527, 0.3231, 0.4824], ["O", 0.6745, 0.3921, 0.6122], ["O", 0.1639, 0.5031, 0.6295], ["Mg", 0.1234, 0.7759, 0.5816], ["Mg", 0.9953, 0.3009, 0.5763], ["Mg", 0.8277, 0.6248, 0.8414], ["O", 0.9972, 0.1985, 0.7434], ["Mg", 0.1638, 0.8602, 0.7058], ["O", 0.0533, 0.7305, 0.7344], ["Mg", 0.0695, 0.5067, 0.8376], ["N", 0.1098, 0.1122, 0.9767], ["Mg", 0.4985, 0.9857, 0.953], ["Mg", 0.903, 0.3532, 0.7551], ["O", 0.498, 0.466, 0.7959], ["N", 0.8829, 0.8883, 0.9777], ["Mg", 0.2819, 0.7588, 0.9527], ["Mg", 0.0803, 0.7872, 0.7962], ["Mg", 0.3017, 0.7861, 0.8491], ["O", 0.0081, 0.681, 0.8408], ["O", 0.9384, 0.9187, 0.8896], ["Mg", 0.4169, 0.0903, 0.5711], ["N", 0.5651, 0.9941, 0.6748], ["O", 0.3049, 0.8105, 0.6734], ["Mg", 0.7308, 0.5301, 0.5701], ["O", 0.0012, 0.0291, 0.4682]]}, "definitions": "The barrier for holes is the channel's valence edge less the insulator's, and that for electrons is the insulator's conduction edge less the channel's. By our own rule, the glass's valence edge passes over one filled level for every 20 anions, which in oxides usually puts it 0.2 to 0.7 eV under the highest, and with nitrogen can put it further. Its conduction edge passes over up to as many empty levels that are spread over fewer than ten atoms.", "notes_on_the_results": {"why_null": "Most of this design's stacks have no gap, so charge can cross their interfaces and pin the line-up. The mean barriers are left null, as are those of each stack with no gap."}, "run_times": ["r²SCAN and HSE06 on the channel's crystal in our DFT code (8 atoms): 26 s on 16 vCPUs (Intel Xeon).", "melt, quench and vibrations of the glass with PET-MAD, 6 runs (140 atoms): 3,152 to 3,461 s each on 4 vCPUs (AMD EPYC).", "r²SCAN relaxation of the glass in our DFT code, 6 runs (140 atoms): 93 to 361 s each on 16 vCPUs (AMD EPYC).", "levels of the glass in our DFT code, once with HSE06 and twice with dielectric-dependent PBE0, 6 runs (140 atoms): 344 to 725 s each on 16 vCPUs (AMD EPYC, Intel Xeon).", "melt and quench of the insulator on the channel with PET-MAD, 10 runs (257 atoms): 597 to 1,260 s each on 16 vCPUs (AMD EPYC, Intel Xeon).", "r²SCAN relaxation of the stack in our DFT code, 10 runs (257 atoms): 114 to 288 s each on 16 vCPUs (AMD EPYC, Intel Xeon)."]}